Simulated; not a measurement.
{"formula": "BaPd", "space_group": "Cmcm", "property": "surface energy and work function", "of": {"face": "(0 0 1)", "termination": "half a plane of BaPd, with BaPd at 2.34 Å beneath it as cut"}, "method": {"name": "r²SCAN on a slab", "program": "dft", "known_error": "In our r²SCAN tests, work functions were 0.2 eV too low on average and up to 0.7 (37 faces of 16 crystals), and five elements' mean surface energies within 21% of measurement; compounds' are untested."}, "notes": ["The surface stress is rough: in our test on one face of a metal, it went from 0.8 to 1.9 N/m with the mesh and the thickness.", "The cut leaves half of one plane on each side, and a face that ends in a whole plane can have very different values.", "The cut breaks 19.1 Ba–Pd (3.30 to 3.32 Å), 11.5 Ba–Ba (4.01 to 4.18 Å) and 3.8 Pd–Pd (2.85 Å) bonds per nm², for the two new faces together.", "The slab is bare and stoichiometric. A learned potential (PET-OMat) chose its cut and starting positions, from which r²SCAN relaxed it. A reconstruction may have been missed, and no other thickness was tried.", "The remaining notes are on the crystal's structure and ground state.", "A real form can lie above another if it is made at high pressure or temperature. DFT can also misrank two forms, as r²SCAN puts rutile above anatase, and hcp Co above bcc."], "caution": "The crystal's structure or ground state is in some doubt; see the notes after the results.", "structure": {"cell": {"a": 4.426, "b": 11.829, "c": 4.679}, "sites": [["Ba", "4c", 0, 0.1376, 0.25], ["Pd", "4c", 0, 0.431, 0.25]], "relaxed_in": "r²SCAN", "starting_structure": "a calculated one from the Materials Project", "slab": {"atoms": 24, "thickness_A": 14.0, "surface_cell": {"a": 6.32, "b": 8.85, "gamma": 69.5}}}, "values": {"surface_energy_J_per_m2": 0.71, "work_function_eV": 2.63, "tensile_surface_stress_averaged_over_directions_N_per_m": 0.5, "outer_atoms_move_out_from_slab_middle_A": {"Ba": -0.1, "Pd": -0.4}}, "ground_state": {"method": "r²SCAN", "program": "dft", "energy_above_hull_meV_per_atom": 9, "magnetic_order": "none"}, "notes_on_the_results": {"notes": ["Another cut of this face gives 0.61 J/m².", "The remaining notes are on the crystal's structure and ground state.", "The crystal lies 9 meV per atom above another structure of this formula, one from the Materials Project in space group P6_3/mmc."]}, "run_times": {"this_property": ["The learned potential PET-OMat, first guess at the structure, which DFT may not use (4 atoms): 8 s on 4 vCPUs (Intel Xeon).", "The learned potential PET-OMat, screening and relaxations of candidate slabs, 3 runs (at most 112 atoms): from 22 s (1 face) to 1.8 min (12 faces) on 16 vCPUs, summing to 2.8 min.", "r²SCAN relaxation in a fixed cell, 4 runs (cell with vacuum): from 14 s (12 atoms, 81 k-points, 3 steps) to 80 s (24 atoms, 30 k-points, 4 steps) on 16 vCPUs (AMD EPYC), summing to 2.4 min.", "r²SCAN single point, 5 runs: from 19 s (12 atoms, 156 k-points, cell with vacuum) to 1.8 min (24 atoms, 63 k-points, cell with vacuum) on 16 vCPUs (AMD EPYC), summing to 3.1 min.", "r²SCAN single point, 3 runs (4 atoms): from 36 s (2,366 k-points) to 47 s (1,728 k-points) on 4 vCPUs (AMD EPYC), summing to 2.1 min.", "Together these used 2.4 vCPU-hours.", "These runs were for 4 cuts of its faces together."]}}